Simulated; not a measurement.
{"formula": "Ca3Ti2Si4O14", "space_group": "C2/c", "property": "electric field gradients and quadrupole couplings", "method": {"name": "r²SCAN+U (U = 1.4 eV on Ti)", "program": "dft", "known_error": "In our tests on 74 crystals, none a known magnet or with a U, 83 quadrupole couplings lay typically 10% from the measured ones, but small ones can be far off, and in four salts with nearly degenerate d orbitals Fe's Mössbauer splittings were mostly 1.6 to 3 times too large."}, "notes": ["The gradients are for atoms at rest. Vzz is the tensor's principal value of largest size. A coupling is the size of eQVzz/h, for the isotope's tabulated quadrupole moment Q (Stone, IAEA, INDC(NDS)-0833, 2021). A site's number counts its element's sites in the structure's order.", "The gradients are those of the magnetic state, whose order, uneven filling of the orbitals or slight distortion can give a site a gradient or an asymmetry that the structure's symmetry forbids. Where it makes a site's atoms differ, the largest is given. An NQR line leaves out the hyperfine field of that order, which would split it.", "The remaining notes are on the crystal's structure and ground state.", "r²SCAN+U can choose the wrong magnetic order, or give one to a crystal that really has none.", "A U can give moments to a compound with one d electron that really has none, as it does the metal SrVO₃, and VO₂, whose ions really pair."], "caution": "Some of these results are doubtful; see the notes after them.", "structure": {"cell": {"a": 17.005, "b": 7.718, "c": 10.076, "beta": 123.73}, "sites": [["Ca", "4e", 0, 0.3379, 0.25], ["Ca", "8f", 0.2001, 0.0359, 0.4636], ["Ti", "4a", 0, 0, 0], ["Ti", "4e", 0, 0.7902, 0.25], ["Si", "8f", 0.1275, 0.3478, 0.6459], ["Si", "8f", 0.1769, 0.288, 0.1526], ["O", "8f", 0.0531, 0.4127, 0.6856], ["O", "8f", 0.0709, 0.0269, 0.726], ["O", "8f", 0.0886, 0.2089, 0.5025], ["O", "8f", 0.0996, 0.1705, 0.0045], ["O", "8f", 0.1687, 0.49, 0.091], ["O", "8f", 0.1823, 0.2868, 0.3158], ["O", "8f", 0.2223, 0.282, 0.8187]], "relaxed_in": "r²SCAN+U (U = 1.4 eV on Ti)", "starting_structure": "a calculated one from the Materials Project"}, "values": {"sites": {"Ca1": {"Vzz_1e21_V_per_m2": 2.46, "asymmetry": 0.58, "isotope": "43Ca", "quadrupole_coupling_size_MHz": 2.43, "highest_NQR_line_MHz": 0.502}, "Ca2": {"Vzz_1e21_V_per_m2": -3.94, "asymmetry": 0.81, "isotope": "43Ca", "quadrupole_coupling_size_MHz": 3.89, "highest_NQR_line_MHz": 0.775}, "Ti1": {"Vzz_1e21_V_per_m2": -4.98, "asymmetry": 0.45, "Vzz_axis": "towards a neighbouring O", "isotope": "49Ti", "quadrupole_coupling_size_MHz": 29.7, "highest_NQR_line_MHz": 6.24}, "Ti2": {"Vzz_1e21_V_per_m2": -7.17, "asymmetry": 0.14, "Vzz_axis": "at 47° to its shortest bond (to O)", "isotope": "49Ti", "quadrupole_coupling_size_MHz": 42.8, "highest_NQR_line_MHz": 9.16}, "Si1": {"Vzz_1e21_V_per_m2": -3.24, "asymmetry": 0.97}, "Si2": {"Vzz_1e21_V_per_m2": -3.66, "asymmetry": 0.36}, "O1": {"Vzz_1e21_V_per_m2": 4.94, "asymmetry": 0.74, "isotope": "17O", "quadrupole_coupling_size_MHz": 3.05, "highest_NQR_line_MHz": 0.844}, "O2": {"Vzz_1e21_V_per_m2": 1.81, "asymmetry": 0.85, "isotope": "17O", "quadrupole_coupling_size_MHz": 1.12, "highest_NQR_line_MHz": 0.304}, "O3": {"Vzz_1e21_V_per_m2": 4.55, "asymmetry": 0.2, "isotope": "17O", "quadrupole_coupling_size_MHz": 2.82, "highest_NQR_line_MHz": 0.838}, "O4": {"Vzz_1e21_V_per_m2": 5.27, "asymmetry": 0.55, "isotope": "17O", "quadrupole_coupling_size_MHz": 3.26, "highest_NQR_line_MHz": 0.929}, "O5": {"Vzz_1e21_V_per_m2": 6.66, "asymmetry": 0.76, "isotope": "17O", "quadrupole_coupling_size_MHz": 4.13, "highest_NQR_line_MHz": 1.14}, "O6": {"Vzz_1e21_V_per_m2": 4.48, "asymmetry": 0.37, "isotope": "17O", "quadrupole_coupling_size_MHz": 2.78, "highest_NQR_line_MHz": 0.812}, "O7": {"Vzz_1e21_V_per_m2": 6.59, "asymmetry": 0.53, "isotope": "17O", "quadrupole_coupling_size_MHz": 4.08, "highest_NQR_line_MHz": 1.17}}}, "ground_state": {"method": "r²SCAN+U", "program": "dft", "energy_above_hull_meV_per_atom": 54, "magnetic_order": "ferromagnetic", "kind_of_order_is_decided_in_this_method": false}, "notes_on_the_results": {"notes": ["Where the asymmetry is near 1, Vzz's sign and axis say little.", "The remaining notes are on the crystal's structure and ground state.", "The magnetic order is undecided, since the lowest states are too close to rank with confidence.", "The electrons with a U may settle in several states, and this is the lowest that a search found in this cell."]}, "run_times": {"this_property": ["r²SCAN+U single point with electric field gradients (46 atoms, 72 k-points, spin-polarised): 55 s on 16 vCPUs (AMD EPYC)."]}}